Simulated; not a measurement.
{"what": "The passage of one Sb atom through monolayer 1H-WS₂ with no defect.", "series": ["Metals through monolayer 1H-WS₂ with no defect (the metal changes)", "Sb through openings in monolayer 1H-WS₂ (the opening changes)", "Sb through sheets with no defect (the sheet changes)"], "method": "Plane-wave PAW DFT in our DFT code, with a smooth cutoff about 330 eV, Gaussian smearing of 0.01 eV, a dipole correction and a search for lower electronic states at each minimum and top. Structures, and every value that names no other method, are from r²SCAN+rVV10 on Γ alone, at its own lattice constant. The values of HSE06+rVV10, rev-vdW-DF2, RPBE are single points at those structures, and not their own minima or saddles. HSE06's rVV10 has our DFT code's own fitted damping. RPBE has no dispersion. Each value under energies includes the change that r²SCAN+rVV10 gave on a Γ-centred 3×3 k-mesh. The periodic cell is neutral, with one guest, and the sheet free-standing, with no substrate, metal film or field. Energies are static, with no zero-point or thermal terms, and with collinear spin and no spin–orbit coupling.", "search": "The learned potential PET-MAD-S 1.6 proposed the structures: it dropped the atom on up to ten spots of each face (or of one, where they're alike) and put it at 16 random places in the sheet, all within 2.4 Å of the cell's middle, and relaxed 9 ways through, of which 2 had their minima relaxed in DFT. The minima and tops given here were then relaxed in r²SCAN+rVV10, with every atom free and the cell fixed, the tops by a climbing elastic band. The atom was also dropped on any of the usual sites that those lacked in r²SCAN+rVV10 itself. The path is the lowest over all those hops, which may be joined through copies by symmetry. Hops that looked far lower than the highest weren't climbed. No path was tried on which the atom stays behind in place of one of the sheet's, so a lower route may exist.", "lab_check": "The barriers are unchecked, as we found no measured one for a metal's passage through a known opening. Against related measurements, mostly on supported sheets or bulk crystals, r²SCAN+rVV10 missed two of our marks. Taking a top under the free atom's energy plus 0.3 eV as passable, it gave 4 of 5 reported outcomes (3 of them inferred with DFT's help), but not the only one that was blocked, Au at bilayer silica. For K on graphene it gave a binding 46% (0.46 eV) stronger, and a height just over 7% lower, than those on graphite, against marks of 25% and 7%. It met our marks on 6 bond lengths in graphene's holes (1.2% off on average; 4 are EXAFS fits of N-doped carbon powders) and on adatoms' sites and magnetism (5 of 6 right, but not Co's site).", "known_errors": "The search can miss a lower path or minimum. A second one, with other random starts and twice the effort, moved 5 of 58 random cases' barriers by over 0.1 eV: one down by 0.4 eV (53%), and four up by 8 to 14%. Another learned potential led DFT to a barrier over 0.1 eV lower in 2 of 27 (by 4 to 5%), and to such a deeper minimum in 1 of 28 (by 7% of its binding). Cells about twice as large moved 10 barriers by 0.05 eV on average (1.5% of their mean, but 45% of the smallest), and their binding energies by up to 7%, though the cases that depend most on the k-mesh weren't among them. In 4 cases VASP, on the same structures, differed by up to 0.02 eV in the barrier (at most 8%) and up to 0.13 eV in the binding energy (29% of that one).", "definitions": "A minimum counts if the guest has pulled none of the sheet's atoms from its place, or else only where no other was found. A landing is the lowest such one that an atom dropped from that side relaxed into, which can lie within the sheet, or at which the proposed paths stopped at over 2.1 Å from the middle on that side, if the way from there has the same top. A barrier is the path's top over that landing, so it leaves out the energy to get away again afterwards. The binding energy is the free atom's and the empty sheet's, less that of the deepest minimum that counts, which needn't lie on the path. A height is over the sheet's middle plane, as that lies about the atom. The solid metal is rhombohedral Sb.", "empty_sheet": {"cell": "W27S54", "unstrained_lattice_constant_A": 3.17, "faces_are_alike": true, "widest_straight_channel_radius_to_the_nuclei_A": 1.83, "cell_moment_muB": {"r²SCAN+rVV10": 0.0, "HSE06+rVV10": 0.0, "rev-vdW-DF2": 0.0, "RPBE": 0.0}, "highest_filled_and_lowest_empty_level_from_the_upper_vacuum_eV": {"r²SCAN+rVV10": [-5.95, -3.98], "HSE06+rVV10": [-6.19, -3.83]}}, "free_atom_moment_muB": {"r²SCAN+rVV10": 3.0, "HSE06+rVV10": 3.0, "rev-vdW-DF2": 3.0, "RPBE": 3.0}, "outcome": "In r²SCAN+rVV10 the cell's moment is 3 μB at the upper landing and 1 at the top, so the barrier assumes that the spin changes freely on the way.", "energies": {"barrier_from_above_eV": {"r²SCAN+rVV10": 8.04, "HSE06+rVV10": 7.58, "rev-vdW-DF2": 7.7, "RPBE": 8.48}, "binding_energy_eV": {"r²SCAN+rVV10": 0.23, "HSE06+rVV10": 0.28, "rev-vdW-DF2": 0.28, "RPBE": -0.09}, "top_over_the_free_atom_eV": {"r²SCAN+rVV10": 7.81, "HSE06+rVV10": 7.3, "rev-vdW-DF2": 7.41, "RPBE": 8.57}, "deepest_minimum_over_the_solid_metal_eV": {"r²SCAN+rVV10": 2.56}, "top_over_the_solid_metal_eV": {"r²SCAN+rVV10": 10.6}}, "agreement": {"barrier_from_above": "The 4 functionals span 0.90 eV (11% of r²SCAN+rVV10's value), and agree on the sign.", "binding_energy": "The 4 functionals span 0.37 eV (161% of r²SCAN+rVV10's value), and differ in sign.", "top_over_the_free_atom": "The 4 functionals span 1.27 eV (16% of r²SCAN+rVV10's value), and agree on the sign."}, "rates": {"about": "log₁₀ of the passages a second of an atom at the upper landing, by Arrhenius's law with an assumed, and not calculated, attempt frequency of 10¹³ per second. It leaves out getting away on the far side, and the atom's leaving by easier ways.", "at_100_C": {"r²SCAN+rVV10": -95.6, "HSE06+rVV10": -89.4, "rev-vdW-DF2": -91.0, "RPBE": -101.5, "spread_in_decades": 12.2}, "at_400_C": {"r²SCAN+rVV10": -47.2, "HSE06+rVV10": -43.8, "rev-vdW-DF2": -44.6, "RPBE": -50.5, "spread_in_decades": 6.7}}, "landing_from_above": {"height_A": 4.7, "nearest_neighbours_A": {"S": [3.63, 3.63, 3.63]}, "guest_hirshfeld_moment_muB": 2.72, "guest_bader_charge_e": 0.07, "largest_move_of_a_sheet_atom_A": 0.0, "cell_moment_muB": {"r²SCAN+rVV10": 3.0, "HSE06+rVV10": 3.0, "rev-vdW-DF2": 3.0, "RPBE": 3.0}, "highest_filled_and_lowest_empty_level_from_the_upper_vacuum_eV": {"r²SCAN+rVV10": [-5.52, -3.96], "HSE06+rVV10": [-5.77, -3.81]}}, "top_of_the_path": {"height_A": 0.97, "nearest_neighbours_A": {"S": [2.34, 2.59], "W": [2.53, 2.68, 3.18, 3.19]}, "guest_hirshfeld_moment_muB": 0.2, "guest_bader_charge_e": 0.74, "sheet_bonds_opened": ["S–W from 2.41 to 4.76 Å", "S–W from 2.41 to 3.63 Å"], "sheet_bonds_made": ["S–W from 3.98 to 2.52 Å", "S–W from 3.98 to 2.64 Å"], "largest_move_of_a_sheet_atom_A": 1.45, "cell_moment_muB": {"r²SCAN+rVV10": 1.0, "HSE06+rVV10": 1.0, "rev-vdW-DF2": 1.0, "RPBE": 1.0}, "highest_filled_and_lowest_empty_level_from_the_upper_vacuum_eV": {"r²SCAN+rVV10": [-4.71, -4.31], "HSE06+rVV10": [-4.9, -4.21]}, "energy_of_bending_the_sheet_alone_eV": 9.15}, "path": {"about": "From above to below, in r²SCAN+rVV10, without the finer mesh. Energies count from the landing from above, and the images' include the smearing's entropy.", "steps": [{"minimum_eV": 0.0, "height_A": 4.7, "nearest_neighbours_A": {"S": [3.63, 3.63, 3.63]}}, {"hop": "climbed", "top_eV": 7.99, "images_height_A": [4.7, 4.7, 4.27, 3.37, 2.65, 1.92, 0.97, 0.37, 0.0], "images_eV": [0.0, 0.01, 0.14, 2.06, 2.51, 5.97, 7.99, 7.2, 6.98], "images_cell_moment_muB": [3.0, 3.0, 3.0, 1.0, 1.0, 1.0, 1.0, 1.0, 1.0]}, {"minimum_eV": 6.98, "height_A": 0.0, "nearest_neighbours_A": {"S": [2.39, 2.39], "W": [2.47, 2.62, 2.62]}}, {"hop": "a copy of another by symmetry", "top_eV": 7.99, "images_height_A": [-0.0, -0.37, -0.97, -1.92, -2.65, -3.37, -4.27, -4.7, -4.7], "images_eV": [6.98, 7.2, 7.99, 5.97, 2.51, 2.06, 0.14, 0.01, 0.0], "images_cell_moment_muB": [1.0, 1.0, 1.0, 1.0, 1.0, 1.0, 3.0, 3.0, 3.0]}, {"minimum_eV": 0.0, "height_A": -4.7, "nearest_neighbours_A": {"S": [3.63, 3.63, 3.63]}}], "higher_paths_tops_eV": [8.33]}, "structures": {"about": "Cartesian positions in Å, from r²SCAN+rVV10, of the guest and of 24 of the sheet's atoms about its way.", "cell": [[14.265, 8.236, 0.0], [-14.265, 8.236, 0.0], [0.0, 0.0, 17.0]], "empty": ["W 4.76 -0.92 0.00", "W 3.17 1.83 0.00", "W 0.00 1.83 0.00", "S 1.59 0.92 1.56", "S 1.59 0.92 -1.56", "S 0.00 3.66 1.56", "S 0.00 3.66 -1.56", "S -1.58 -4.58 1.56", "S -1.59 -4.58 -1.56", "W 0.00 -3.66 0.00", "S 1.58 -4.58 1.56", "S 1.58 -4.58 -1.56", "W -1.58 -0.92 0.00", "S 0.00 -1.83 1.56", "S 0.00 -1.83 -1.56", "W 3.17 -3.66 0.00", "W 1.59 -0.92 0.00", "S 3.17 -1.83 1.56", "S 3.17 -1.83 -1.56", "S -3.17 -1.83 1.56", "S -3.17 -1.83 -1.56", "W -3.17 1.83 0.00", "S -1.58 0.92 1.56", "S -1.58 0.92 -1.56"], "landing_from_above": ["Sb 0.00 0.00 4.70", "W 4.75 -0.91 0.00", "W 3.17 1.83 0.00", "W 0.00 1.83 0.00", "S 1.59 0.92 1.56", "S 1.58 0.91 -1.56", "S 0.00 3.66 1.57", "S 0.00 3.66 -1.56", "S -1.58 -4.58 1.56", "S -1.59 -4.58 -1.56", "W 0.00 -3.66 0.00", "S 1.58 -4.58 1.56", "S 1.59 -4.58 -1.56", "W -1.58 -0.91 0.00", "S 0.00 -1.83 1.56", "S 0.00 -1.83 -1.56", "W 3.17 -3.66 0.00", "W 1.58 -0.91 0.00", "S 3.17 -1.83 1.57", "S 3.17 -1.83 -1.56", "S -3.17 -1.83 1.57", "S -3.17 -1.83 -1.56", "W -3.17 1.83 0.00", "S -1.59 0.92 1.56", "S -1.58 0.91 -1.56"], "top_of_the_path": ["Sb 0.71 -0.93 1.20", "W 5.13 -1.17 -0.06", "W 3.17 2.26 -0.07", "W -0.04 1.98 0.13", "S 1.71 1.40 1.73", "S 1.53 1.08 -1.47", "S 0.00 3.85 1.60", "S -0.02 3.68 -1.55", "S -1.81 -4.80 1.64", "S -1.63 -4.58 -1.49", "W -0.14 -3.83 0.24", "S 1.62 -4.64 1.66", "S 1.51 -4.50 -1.43", "W -1.81 -1.00 0.30", "S -0.73 -2.44 2.24", "S -0.13 -1.90 -1.15", "W 3.23 -3.74 0.07", "W 2.84 -0.21 0.05", "S 3.53 -1.94 1.63", "S 3.28 -1.92 -1.53", "S -3.48 -1.94 1.68", "S -3.18 -1.86 -1.46", "W -3.19 1.81 0.08", "S -1.67 1.00 1.74", "S -1.56 0.82 -1.34"]}, "run_times": ["relaxation with r²SCAN+rVV10 in our DFT code (3 atoms): 5 s on 8 vCPUs (AMD EPYC).", "starting structures, relaxed by the learned potential PET-MAD-S 1.6 (81 atoms): 47 s on 4 vCPUs (AMD EPYC).", "r²SCAN+rVV10 relaxations in our DFT code, with searches for lower electronic states, 11 runs (81 to 82 atoms): 54 to 451 s each on 16 vCPUs (AMD EPYC, Intel Xeon).", "a search for resting places and paths, by the learned potential PET-MAD-S 1.6 (82 atoms): 1,382 s on 8 vCPUs (AMD EPYC).", "r²SCAN+rVV10 climbing elastic band in our DFT code, with a search for lower electronic states at its top, 2 runs (82 atoms): 1,023 to 1,026 s each on 16 vCPUs (Intel Xeon).", "single points in our DFT code, with searches for lower electronic states, by r²SCAN+rVV10, rev-vdW-DF2, RPBE, 4 runs (1 to 82 atoms): 32 to 843 s each on 16 vCPUs (AMD EPYC).", "HSE06+rVV10 single point in our DFT code, started from r²SCAN+rVV10's, with searches for lower electronic states, 4 runs (1 to 82 atoms): 19 to 50 s each on one H200.", "single points in our DFT code, with searches for lower electronic states, by r²SCAN+rVV10 (81 atoms): 98 s on 16 vCPUs (AMD EPYC).", "r²SCAN+rVV10 relaxation of the solid metal in our DFT code (2 atoms): 20 s on 8 vCPUs (AMD EPYC)."]}